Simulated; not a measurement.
{"what": "The passage of one Hf atom through monolayer 1H-WSe₂ with a vacancy of one W and three of its Se neighbours (cut from the upper face).", "series": ["Metals through monolayer 1H-WSe₂ with a vacancy of one W and three of its Se neighbours (cut from the upper face) (the metal changes)", "Hf through openings in monolayer 1H-WSe₂ (the opening changes)"], "method": "Plane-wave PAW DFT in our DFT code, with a smooth cutoff about 450 eV, Gaussian smearing of 0.01 eV, a dipole correction and a search for lower electronic states at each minimum and top. Structures, and every value that names no other method, are from r²SCAN+rVV10 on Γ alone, at its own lattice constant. The values of HSE06+rVV10, rev-vdW-DF2, RPBE are single points at those structures, and not their own minima or saddles. HSE06's rVV10 has our DFT code's own fitted damping. RPBE has no dispersion. Each value under energies includes the change that r²SCAN+rVV10 gave on a Γ-centred 3×3 k-mesh. The periodic cell is neutral, with one guest, and the sheet free-standing, with no substrate, metal film or field. Energies are static, with no zero-point or thermal terms, and with collinear spin and no spin–orbit coupling.", "search": "The learned potential PET-MAD-S 1.6 proposed the structures: it dropped the atom on up to ten spots of each face (or of one, where they're alike) and put it at 16 random places in the sheet, all within 2.5 Å of the defect's middle. The minima and tops given here were then relaxed in r²SCAN+rVV10, with every atom free and the cell fixed, the tops by a climbing elastic band. The atom was also dropped into the widest channel in r²SCAN+rVV10 itself. The path is the lowest over all those hops, which may be joined through copies by symmetry. Hops that looked far lower than the highest weren't climbed. No path was tried on which the atom stays behind in place of one of the sheet's, so a lower route may exist. The landings and the path were chosen on the coarser k-mesh. In choosing the deepest minimum, two more within 0.15 eV of the lowest were also compared on the finer one.", "lab_check": "The barriers are unchecked, as we found no measured one for a metal's passage through a known opening. Against related measurements, mostly on supported sheets or bulk crystals, r²SCAN+rVV10 missed two of our marks. Taking a top under the free atom's energy plus 0.3 eV as passable, it gave 4 of 5 reported outcomes (3 of them inferred with DFT's help), but not the only one that was blocked, Au at bilayer silica. For K on graphene it gave a binding 46% (0.46 eV) stronger, and a height just over 7% lower, than those on graphite, against marks of 25% and 7%. It met our marks on 6 bond lengths in graphene's holes (1.2% off on average; 4 are EXAFS fits of N-doped carbon powders) and on adatoms' sites and magnetism (5 of 6 right, but not Co's site).", "known_errors": "The search can miss a lower path or minimum. A second one, with other random starts and twice the effort, moved 5 of 58 random cases' barriers by over 0.1 eV: one down by 0.4 eV (53%), and four up by 8 to 14%. Another learned potential led DFT to a barrier over 0.1 eV lower in 2 of 27 (by 4 to 5%), and to such a deeper minimum in 1 of 28 (by 7% of its binding). Cells about twice as large moved 10 barriers by 0.05 eV on average (1.5% of their mean, but 45% of the smallest), and their binding energies by up to 7%, though the cases that depend most on the k-mesh weren't among them. In 4 cases VASP, on the same structures, differed by up to 0.02 eV in the barrier (at most 8%) and up to 0.13 eV in the binding energy (29% of that one).", "definitions": "A minimum counts if the guest has pulled none of the sheet's atoms from its place and lies within 3.3 Å of the defect's axis, or else only where no other was found. A landing is the lowest such one that an atom dropped from that side relaxed into, which can lie within the sheet, or at which the proposed paths stopped at over 2.2 Å from the middle on that side, if the way from there has the same top. A barrier is the path's top over that landing, so it leaves out the energy to get away again afterwards. The binding energy is the free atom's and the empty sheet's, less that of the deepest minimum that counts, which needn't lie on the path. A height is over the sheet's middle plane, as that lies about the atom. The solid metal is hcp Hf.", "empty_sheet": {"cell": "W26Se51", "unstrained_lattice_constant_A": 3.299, "faces_are_alike": false, "widest_straight_channel_radius_to_the_nuclei_A": 1.76, "cell_moment_muB": {"r²SCAN+rVV10": 0.0, "HSE06+rVV10": 0.0, "rev-vdW-DF2": 0.0, "RPBE": 0.0}, "highest_filled_and_lowest_empty_level_from_the_upper_vacuum_eV": {"r²SCAN+rVV10": [-5.17, -4.31], "HSE06+rVV10": [-5.39, -4.2]}, "about": "This is the lowest form that was found from starts near the plain cut. One whose atoms have hopped to other sites could be lower.", "largest_move_as_the_opening_relaxed_A": 2.64, "rebuilt": "Its lowest form that was found, which is used here, has moved one Se from a height of -1.7 to 0.9 Å."}, "free_atom_moment_muB": {"r²SCAN+rVV10": 2.0, "HSE06+rVV10": 2.0, "rev-vdW-DF2": 2.0, "RPBE": 2.0}, "outcome": "From above the atom relaxes as far as it does from below, so no barrier was found on the way in. What holds it back is the depth of its minimum. From below, another drop stopped further out, at a height of -2.4 Å and 4.8 eV higher in r²SCAN+rVV10, and the hop in from there wasn't climbed. In r²SCAN+rVV10 the opening holds the atom 6.7 eV more tightly than the perfect sheet does, so getting away costs more than passing.", "energies": {"barrier_from_above_eV": {"r²SCAN+rVV10": 0.0}, "barrier_from_below_eV": {"r²SCAN+rVV10": 0.0}, "binding_energy_eV": {"r²SCAN+rVV10": 8.47, "HSE06+rVV10": 8.61, "rev-vdW-DF2": 8.2, "RPBE": 7.62}, "deepest_minimum_over_the_solid_metal_eV": {"r²SCAN+rVV10": -1.78}, "deepest_minimum_over_an_adatom_on_the_perfect_sheet_eV": {"r²SCAN+rVV10": -6.69, "HSE06+rVV10": -6.96, "rev-vdW-DF2": -6.56, "RPBE": -6.63}}, "agreement": {"binding_energy": "The 4 functionals span 0.99 eV (12% of r²SCAN+rVV10's value), and agree on the sign."}, "landing_from_above": {"height_A": -0.1, "nearest_neighbours_A": {"Se": [2.58, 2.6, 2.63], "W": [3.12, 3.13, 3.15, 3.26, 3.29, 3.37]}, "guest_hirshfeld_moment_muB": 0.24, "guest_bader_charge_e": 1.6, "largest_move_of_a_sheet_atom_A": 0.97, "cell_moment_muB": {"r²SCAN+rVV10": 2.0, "HSE06+rVV10": 2.0, "rev-vdW-DF2": 2.0, "RPBE": 2.0}, "highest_filled_and_lowest_empty_level_from_the_upper_vacuum_eV": {"r²SCAN+rVV10": [-5.38, -5.15], "HSE06+rVV10": [-5.62, -5.14]}}, "landing_from_below": {"height_A": -0.1, "nearest_neighbours_A": {"Se": [2.58, 2.6, 2.63], "W": [3.11, 3.13, 3.14, 3.26, 3.29, 3.38]}, "guest_hirshfeld_moment_muB": 0.24, "guest_bader_charge_e": 1.6, "largest_move_of_a_sheet_atom_A": 0.96, "cell_moment_muB": {"r²SCAN+rVV10": 2.0, "HSE06+rVV10": 2.0, "rev-vdW-DF2": 2.0, "RPBE": 2.0}, "highest_filled_and_lowest_empty_level_from_the_upper_vacuum_eV": {"r²SCAN+rVV10": [-5.38, -5.15], "HSE06+rVV10": [-5.62, -5.14]}}, "structures": {"about": "Cartesian positions in Å, from r²SCAN+rVV10, of the guest and of 24 of the sheet's atoms about its way.", "cell": [[14.846, 8.572, 0.0], [-14.846, 8.572, 0.0], [0.0, 0.0, 17.0]], "empty": ["W 3.30 0.01 -0.01", "Se 4.90 -0.91 1.67", "Se 4.91 -0.97 -1.68", "Se -3.05 1.76 1.53", "Se -3.29 1.90 -1.81", "Se 1.18 -0.68 0.91", "W -1.62 2.91 -0.21", "Se 0.07 1.68 -1.38", "Se -1.61 4.69 1.58", "W 1.68 2.93 -0.11", "Se 3.20 1.92 1.63", "Se 3.30 1.84 -1.72", "W -1.69 -2.92 -0.11", "Se -0.06 -3.73 1.63", "Se 0.05 -3.77 -1.72", "W 1.64 -2.86 -0.01", "Se 3.24 -3.79 1.67", "Se 3.29 -3.77 -1.68", "Se -3.30 -3.78 1.62", "Se -3.30 -3.86 -1.76", "Se -4.87 -0.95 1.58", "Se -5.00 -0.96 -1.79", "W -3.34 -0.05 -0.21", "Se -1.42 -0.90 -1.38"], "landing_from_above": ["Hf -0.07 -0.08 -0.10", "W 3.18 -0.08 0.08", "Se 4.89 -0.91 1.73", "Se 4.83 -0.97 -1.61", "Se -2.97 1.71 1.50", "Se -3.27 1.89 -1.80", "Se 1.47 -0.83 1.82", "W -1.54 2.86 -0.23", "Se 0.06 1.85 -1.88", "Se -1.58 4.65 1.56", "W 1.56 2.87 -0.15", "Se 3.16 1.93 1.61", "Se 3.25 1.78 -1.66", "W -1.68 -2.75 -0.16", "Se -0.09 -3.70 1.59", "Se 0.07 -3.72 -1.68", "W 1.63 -2.70 0.06", "Se 3.21 -3.77 1.71", "Se 3.25 -3.70 -1.61", "Se -3.26 -3.72 1.56", "Se -3.27 -3.83 -1.78", "Se -4.81 -0.96 1.54", "Se -4.97 -0.96 -1.81", "W -3.22 -0.11 -0.24", "Se -1.61 -0.99 -1.98"], "landing_from_below": ["Hf -0.08 -0.08 -0.10", "W 3.18 -0.08 0.08", "Se 4.89 -0.91 1.73", "Se 4.83 -0.97 -1.61", "Se -2.97 1.71 1.50", "Se -3.27 1.89 -1.80", "Se 1.47 -0.84 1.82", "W -1.54 2.86 -0.22", "Se 0.06 1.85 -1.88", "Se -1.58 4.65 1.56", "W 1.56 2.87 -0.15", "Se 3.16 1.92 1.61", "Se 3.25 1.78 -1.66", "W -1.68 -2.75 -0.16", "Se -0.09 -3.70 1.59", "Se 0.07 -3.72 -1.68", "W 1.63 -2.70 0.06", "Se 3.21 -3.77 1.71", "Se 3.25 -3.70 -1.61", "Se -3.26 -3.72 1.56", "Se -3.27 -3.83 -1.78", "Se -4.81 -0.96 1.54", "Se -4.97 -0.96 -1.81", "W -3.22 -0.11 -0.24", "Se -1.62 -0.99 -1.98"]}, "run_times": ["relaxation with r²SCAN+rVV10 in our DFT code (3 atoms): 8 s on 8 vCPUs (AMD EPYC).", "starting structures, relaxed by the learned potential PET-MAD-S 1.6 (77 atoms): 71 s on 4 vCPUs (AMD EPYC).", "r²SCAN+rVV10 relaxations in our DFT code, with searches for lower electronic states, 30 runs (77 to 78 atoms): 154 to 2,446 s each on 16 vCPUs (AMD EPYC, AMD EPYC 9755, Intel Xeon).", "a search for resting places and paths, by the learned potential PET-MAD-S 1.6 (78 atoms): 199 s on 8 vCPUs (Intel Xeon).", "single points in our DFT code, with searches for lower electronic states, by r²SCAN+rVV10, rev-vdW-DF2, RPBE, 6 runs (1 to 78 atoms): 75 to 2,669 s each on 16 vCPUs (AMD EPYC, AMD EPYC 9755, Intel Xeon, Intel Xeon 6975P-C).", "HSE06+rVV10 single point in our DFT code, started from r²SCAN+rVV10's, with searches for lower electronic states, 2 runs (78 atoms): 70 to 72 s each on one H100.", "HSE06+rVV10 single point in our DFT code, started from r²SCAN+rVV10's, with searches for lower electronic states, 2 runs (1 to 77 atoms): 18 to 62 s each on one H200.", "r²SCAN+rVV10 relaxation of the solid metal in our DFT code (2 atoms): 29 s on 8 vCPUs (AMD EPYC)."]}